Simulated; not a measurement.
{"formula": "RbAg2SbS4", "space_group": "P3_221", "property": "the band gap in LAK, TASK, mTASK or HLE17, semilocal stand-ins for a hybrid", "method": {"name": "a meta-GGA made for gaps, starting from the crystal as relaxed in r²SCAN+rVV10", "program": "VASP 6.6.1", "settings": {"functional": "HLE17"}, "run_in": "HLE17", "in_general": "Each meta-GGA is self-consistent on the ground state's structure and magnetic order, without spin–orbit coupling. Against measured gaps, our mean signed errors for s–p semiconductors and for insulators over 4.5 eV were: TASK +0.1 and −0.5 eV, mTASK +0.4 and +0.5, LAK −0.2 and −2.4, HLE17 −0.3 and −1.7, and r²SCAN −0.6 and −2.5. All were low for oxides with empty d shells, and TASK averaged −0.7 in oxides and fluorides. VASP gives the levels, and our own scripts find the band edges. Any check in GPAW calls Libxc through a wrapper of our own for LAK and HLE17, and makes some of its PAW files afresh.", "caveats": ["HLE17's authors scaled its exchange and correlation empirically, partly to match semiconductors' measured band gaps, and this crystal may have been among those used."]}, "structure": {"cell": {"a": 6.617, "c": 16.616}, "sites": [["Rb", "3a", 0.4462, 0, "2/3"], ["Ag", "6c", 0.0952, 0.3912, 0.5719], ["Sb", "3b", 0.2795, 0, "1/6"], ["S", "6c", 0.0189, 0.4969, 0.948], ["S", "6c", 0.0948, 0.7605, 0.5071]], "relaxed_in": "r²SCAN+rVV10", "starting_structure": "a measured one from the Crystallography Open Database"}, "values": {"band_gap_in_HLE17_in_eV": 1.18, "excess_of_the_least_direct_gap_over_the_band_gap_in_HLE17_in_eV": 0.1}, "notes_on_the_results": {"notes": ["Band gap in HLE17, by VASP, on the structure that r²SCAN+rVV10 gave: 1.18 eV, indirect, from A to Γ. At their nearest, the two edges' k-points lie 0.19 Å⁻¹ apart. The least direct gap is 1.28 eV, at a point near k = (0, 0, 0.12). Here k is in the reciprocal axes of the conventional cell.", "Band gap in r²SCAN+rVV10 itself, by our DFT code in the ground state: 1.03 eV, indirect, from A to Γ."]}, "run_times": {"this_calculation": ["VASP, HLE17 ground state and band-edge search (24 atoms, 36 k-points): 43 min on 16 vCPUs (AMD EPYC)."]}}